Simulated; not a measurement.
{"formula": "Rb2H2Cl3F", "space_group": "Fmm2", "property": "band gap", "method": {"name": "HSE06, without phonons or spin–orbit coupling, but for the values that name the coupling", "program": "dft"}, "values": {"band_gap_eV": 6.16, "gap_type": "direct", "valence_top_at": "Γ", "conduction_bottom_at": "Γ", "least_direct_gap_eV": 6.16, "band_gap_with_spin_orbit_eV": 6.16}, "structure": {"cell": {"a": 8.18, "b": 9.724, "c": 9.855}, "sites": [["Rb", "8b", 0.25, 0.25, 0], ["H", "4a", 0, 0, 0.2007], ["H", "4a", 0, 0, 0.7468], ["Cl", "4a", 0, 0, 0.3897], ["Cl", "8c", 0, 0.1593, 0.7505], ["F", "4a", 0, 0, 0.1006]], "relaxed_in": "r²SCAN", "starting_structure": "a calculated one from the Open Quantum Materials Database"}, "ground_state": {"method": "r²SCAN", "program": "dft", "energy_above_hull_meV_per_atom": 15, "band_gap_eV": 5.5, "magnetic_order": "none"}, "notes_on_the_results": {"notes": ["Spin–orbit coupling doesn't change the gap in r²SCAN on this structure, and so is taken not to change HSE06's."], "on_the_method": {"known_error": "In our tests on 19 halides to which it gave over 6 eV, HSE06 was 2 eV narrower than the measured gap on average."}}, "run_times": {"this_property": ["HSE06 single point with band energies (8 atoms, 3×3×3 k-mesh, bands at 4 k-points): 9 s on 16 vCPUs (Intel Xeon).", "r²SCAN+SOC single point with band energies (8 atoms, 4×4×4 k-mesh, with a search for the band edges over many further k-points): 15 s on 16 vCPUs (Intel Xeon).", "Together these used 6.4 vCPU-minutes.", "Of these, the runs added for a study of the band edges with spin–orbit coupling (methods run: r²SCAN+SOC) used 4.0 vCPU-minutes.", "A calculation may also rest on runs that weren't added for it."]}}